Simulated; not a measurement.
{"fragment": "cyclo[CCCCHCHCH]", "formula": "C6H3", "face": "Rh(211)", "about": "Part of a network of reactions for the thermal atomic layer deposition of Rh on itself. The slab was cut from the crystal at rev-vdW-DF2's lattice (a = 3.811 Å), and is 8.4 Å thick, with its lowest 50% of atoms held. It has (111) terraces three atoms wide, between (100) steps. In rev-vdW-DF2's tests of this slab with Cl, CO and an adatom, a finer k-mesh than the energies' moved an energy of adsorption by up to 0.02 eV (1.3%), a wider cell (where the site was the same) by 0.006 eV (0.4%), and more held layers by 0.03 eV (1.7%), where the percentages are of those energies' mean size. The clean slab has no moment in rev-vdW-DF2, but r²SCAN+rVV10 has a magnetic state that is 2 meV an atom lower, which isn't used.", "method": "Plane-wave PAW DFT. rev-vdW-DF2 made the structures and vibrations, from starts that learned potentials proposed, and r²SCAN+rVV10, optB88-vdW and RPBE are single points on those structures. optB88-vdW is close kin to rev-vdW-DF2, so their agreement shows little, and RPBE has no dispersion, so it binds large fragments too weakly. A star marks what is adsorbed. Each fragment is alone in its cell on a clean face, where a film that grows is crowded and rough. Energies are electronic, with no zero-point energy unless they say so. The slab is Rh72, with its lowest 36 atoms held, in a cell of 1.07 nm² by 25 Å, with a dipole correction. Its k-mesh is 2×2 shifted for structures and 3×3 for energies, which are extrapolated from a Gaussian smearing of 0.2 eV. Each energy had a search for lower electronic states. rev-vdW-DF2's also tested for a magnet, and the other methods have spin only where it found one. Free molecules and solids were relaxed in rev-vdW-DF2 too, in cells and meshes of their own, and each method has one cutoff for them and the slab. Atoms count as bonded within 1.22 times the sum of their covalent radii plus 0.1 Å, and hollows of different stacking aren't told apart. Wavenumbers are with the slab held still, so by the reduced mass the stretch of a bond to one of its atoms is too low, by up to about half where that atom is much the lighter.", "search": "The learned potential PET-MAD relaxed 112 starts, which were made by docking it at random sites. It then tried 96 changes to the lowest. Another learned potential relaxed 144 more starts. DFT relaxed 5 of the proposed structures.", "known_errors": ["Against 9 binding energies of H, O and small molecules on Ru, Rh and Ir, derived from measurements, the mean absolute error was 0.33 eV (29% of the mean size) in rev-vdW-DF2, 0.49 (43%) in r²SCAN+rVV10, 0.33 (29%) in optB88-vdW and 0.29 (25%) in RPBE. In rev-vdW-DF2, all of them were too strong. RPBE's error is mostly that of NH₃ and two alkanes, which it binds too weakly or not at all. In rev-vdW-DF2, 7 differences between them of over 0.2 eV (0.61 on average) were 25% off, and 100% had the right sign. So rev-vdW-DF2 missed our pass mark (0.2 eV and 25%, with differences under 50% off and 85% right in sign). Trends between faces are barely tested. No measured case had a halogen, a precursor or a large ligand, or was on Mo or a compound.", "A random 75 early fragments were searched again, about three times as hard and from another seed. In rev-vdW-DF2 that found a state over 0.1 eV lower (3% of a mean formation energy) in 6 of them, by at most 0.8 eV. The larger ones among them had had about 50 to 65 starts on PET-MAD, where later ones have 112."], "first_starts_that_became_something_else_on_PET-MAD": {"cyclo[CCCCHCCH]* + H*": 2, "cyclo[CCCCCHCH]* + H*": 1, "CCHCHCHCC*": 1}, "formation_energy_eV": {"reaction": "6 CH4(g) → cyclo[CCCCHCHCH]* + 10.5 H2(g)", "rev-vdW-DF2": 6.17, "r²SCAN+rVV10": 6.88, "optB88-vdW": 6.22, "RPBE": 8.04, "range": "1.87 eV, 27% of their mean size (0.71 eV without RPBE)", "signs": "agree"}, "in_rev-vdW-DF2": {"bonded": "C to 3 Rh; C to 2 Rh; C to 1 Rh", "bonds_to_the_slab_Å": {"C1–Rh(s)": [2.12, 2.12, 2.53], "C2–Rh(s)": [2.06, 2.06], "C9–Rh(s)": [1.96]}, "own_bonds_Å": {"C1–C2": 1.44, "C2–C3": 1.42, "C3–H4": 1.09, "C3–C5": 1.39, "C5–H6": 1.09, "C5–C7": 1.42, "C7–H8": 1.09, "C1–C9": 1.42, "C7–C9": 1.38}, "bader_charge_e": -0.47, "bader_charges_e": {"C1": -0.21, "C2": -0.22, "C3": -0.01, "H4": 0.04, "C5": -0.01, "H6": 0.03, "C7": 0.0, "H8": 0.04, "C9": -0.14}, "work_function_eV": {"clean": 5.15, "with_it": 4.66}, "d_band_centre_of_the_bonded_atoms_when_clean_eV": -1.76, "largest_move_of_a_slab_atom_Å": 0.13, "wavenumbers_cm-1": "45 149 182 228 272 293 385 453 619 630 669 719 844 902 942 959 1022 1060 1142 1239 1309 1329 1425 1497 3066 3080 3091", "poses_and_their_eV_above_it_on_the_structures_mesh": [["C to 3 Rh; C to 2 Rh; C to 1 Rh", 0.0], ["C to 3 Rh; C to 2 Rh (×2); C to 1 Rh", 0.03], ["C to 2 Rh (×3); C to 1 Rh (×3)", 0.12]], "structure_Å": "C1 0.00 0.00 0.36; C2 -0.77 -0.94 1.14; C3 -0.70 -0.85 2.55; H4 -1.27 -1.54 3.17; C5 0.09 0.14 3.14; H6 0.13 0.20 4.23; C7 0.84 1.06 2.38; H8 1.45 1.82 2.89; C9 0.79 0.98 1.00; Rh(s) -1.02 0.86 -1.29; Rh(s) 1.05 -0.83 -1.29; Rh(s) 1.47 1.80 -0.65; Rh(s) -2.52 -0.93 0.06; Rh(s) -0.41 -2.66 0.06"}, "run_times": ["a search for a fragment's poses with the learned potential PET-MAD (81 atoms): 872 s on 16 vCPUs (Intel Xeon).", "relaxations with a learned potential, and not DFT (81 atoms): 20 s on one shared H100.", "rev-vdW-DF2 relaxation of a slab, 6 runs (72 to 81 atoms): 34 to 361 s each on 16 vCPUs (AMD EPYC, Intel Xeon).", "rev-vdW-DF2 single point on a slab, with a search for lower electronic states, 4 runs (72 to 81 atoms): 25 to 1,203 s each on 16 vCPUs (AMD EPYC, Intel Xeon).", "r²SCAN+rVV10 single point on a slab, with a search for lower electronic states, 2 runs (72 to 81 atoms): 122 to 201 s each on 16 vCPUs (AMD EPYC).", "optB88-vdW single point on a slab, with a search for lower electronic states, 2 runs (72 to 81 atoms): 38 to 64 s each on 16 vCPUs (AMD EPYC).", "RPBE single point on a slab, with a search for lower electronic states, 2 runs (72 to 81 atoms): 29 to 48 s each on 16 vCPUs (AMD EPYC).", "rev-vdW-DF2 force constants of an adsorbate by finite differences in the DFT code, 2 runs (81 atoms): 658 to 1,133 s each on 16 vCPUs (AMD EPYC, Intel Xeon)."]}